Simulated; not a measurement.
{"fragment": "CH3CH2CH", "formula": "C3H6", "face": "hexagonal MoSi₂(10-11)", "about": "Part of a network of reactions for the thermal atomic layer deposition of MoSi2 on itself. The slab was cut from the crystal at rev-vdW-DF2's lattice (a = 4.612, c = 6.600 Å), and is 6.8 Å thick, with its lowest 45% of atoms held and Si outermost. In rev-vdW-DF2 it had the lowest surface energy, by only 0.7%, of 24 endings of 6 low-index faces that aren't polar, each in its smallest cell, at chemical potentials midway between those of the film's equilibria with its two neighbouring solids. In rev-vdW-DF2's tests of this slab with Cl, CO and an adatom, a finer k-mesh than the energies' moved an energy of adsorption by up to 0.02 eV (1.5%), a wider cell (where the site was the same) by 0.02 eV (1.3%), and more held layers by 0.03 eV (2.0%), where the percentages are of those energies' mean size. The solid MoSi2 of a cycle's reactions is the usual form, against which this one's static energy is +0.028 eV an atom in rev-vdW-DF2. The film is taken to be this form of the crystal, though it may grow in another, or be amorphous.", "method": "Plane-wave PAW DFT. rev-vdW-DF2 made the structures and vibrations, from starts that learned potentials proposed, and r²SCAN+rVV10, optB88-vdW and RPBE are single points on those structures. optB88-vdW is close kin to rev-vdW-DF2, so their agreement shows little, and RPBE has no dispersion, so it binds large fragments too weakly. A star marks what is adsorbed. Each fragment is alone in its cell on a clean face, where a film that grows is crowded and rough. Energies are electronic, with no zero-point energy unless they say so. The slab is Mo18Si42, with its lowest 27 atoms held, in a cell of 1.07 nm² by 25 Å, with a dipole correction. Its k-mesh is 2×2 shifted for structures and 3×3 for energies, which are extrapolated from a Gaussian smearing of 0.2 eV. Each energy had a search for lower electronic states. rev-vdW-DF2's also tested for a magnet, and the other methods have spin only where it found one. Free molecules and solids were relaxed in rev-vdW-DF2 too, in cells and meshes of their own, and each method has one cutoff for them and the slab. Atoms count as bonded within 1.22 times the sum of their covalent radii plus 0.1 Å, and hollows of different stacking aren't told apart. Wavenumbers are with the slab held still, so by the reduced mass the stretch of a bond to one of its atoms is too low, by up to about half where that atom is much the lighter.", "search": "The learned potential PET-MAD relaxed 112 starts, which were made by docking it at random sites. It then tried 64 changes to the lowest. Another learned potential relaxed 144 more starts. DFT relaxed 5 of the proposed structures.", "known_errors": ["Against 9 binding energies of H, O and small molecules on Ru, Rh and Ir, derived from measurements, the mean absolute error was 0.33 eV (29% of the mean size) in rev-vdW-DF2, 0.49 (43%) in r²SCAN+rVV10, 0.33 (29%) in optB88-vdW and 0.29 (25%) in RPBE. In rev-vdW-DF2, all of them were too strong. RPBE's error is mostly that of NH₃ and two alkanes, which it binds too weakly or not at all. In rev-vdW-DF2, 7 differences between them of over 0.2 eV (0.61 on average) were 25% off, and 100% had the right sign. So rev-vdW-DF2 missed our pass mark (0.2 eV and 25%, with differences under 50% off and 85% right in sign). Trends between faces are barely tested. No measured case had a halogen, a precursor or a large ligand, or was on Mo or a compound.", "A random 75 early fragments were searched again, about three times as hard and from another seed. In rev-vdW-DF2 that found a state over 0.1 eV lower (3% of a mean formation energy) in 6 of them, by at most 0.8 eV. The larger ones among them had had about 50 to 65 starts on PET-MAD, where later ones have 112."], "first_starts_that_became_something_else_on_PET-MAD": {"CH3CHCH2*": 1}, "formation_energy_eV": {"reaction": "3 CH4(g) → CH3CH2CH* + 3 H2(g)", "rev-vdW-DF2": 1.51, "r²SCAN+rVV10": 1.66, "optB88-vdW": 1.5, "RPBE": 2.35, "range": "0.85 eV, 48% of their mean size (0.16 eV without RPBE)", "signs": "agree"}, "in_rev-vdW-DF2": {"bonded": "C to 2 Si", "bonds_to_the_slab_Å": {"C1–Si(s)": [1.91, 1.96]}, "own_bonds_Å": {"C1–H2": 1.1, "C1–C3": 1.53, "C3–H4": 1.1, "C3–H5": 1.1, "C3–C6": 1.53, "C6–H7": 1.1, "C6–H8": 1.1, "C6–H9": 1.1}, "bader_charge_e": -1.17, "bader_charges_e": {"C1": -1.26, "H2": 0.03, "C3": 0.07, "H4": -0.01, "H5": -0.01, "C6": 0.03, "H7": -0.01, "H8": -0.01, "H9": -0.0}, "work_function_eV": {"clean": 5.07, "with_it": 4.66}, "largest_move_of_a_slab_atom_Å": 0.12, "wavenumbers_cm-1": "51 74 123 223 244 311 493 571 769 859 888 994 1039 1058 1189 1262 1300 1358 1427 1441 1446 2908 2926 2940 2959 2989 3008", "poses_and_their_eV_above_it_on_the_structures_mesh": [["C to 2 Si", 0.0], ["C to 2 Si", 0.02], ["C to 1 Mo and 1 Si", 0.28]], "structure_Å": "C1 0.00 0.00 1.38; H2 -0.69 -0.75 1.80; C3 0.69 0.82 2.47; H4 1.45 1.47 2.01; H5 1.23 0.13 3.14; C6 -0.29 1.66 3.29; H7 -1.07 1.04 3.75; H8 -0.80 2.41 2.65; H9 0.23 2.21 4.08; Si(s) -0.80 0.96 -0.06; Si(s) 1.11 -0.88 0.02"}, "run_times": ["a search for a fragment's poses with the learned potential PET-MAD (69 atoms): 282 s on 16 vCPUs (AMD EPYC).", "relaxations with a learned potential, and not DFT (69 atoms): 25 s on one shared H100.", "rev-vdW-DF2 relaxation of a slab, 6 runs (60 to 69 atoms): 35 to 809 s each on 16 vCPUs (AMD EPYC, Intel Xeon).", "rev-vdW-DF2 single point on a slab, with a search for lower electronic states, 3 runs (60 to 69 atoms): 21 to 159 s each on 16 vCPUs (AMD EPYC, Intel Xeon).", "r²SCAN+rVV10 single point on a slab, with a search for lower electronic states, 2 runs (60 to 69 atoms): 94 to 127 s each on 16 vCPUs (Intel Xeon).", "optB88-vdW single point on a slab, with a search for lower electronic states, 2 runs (60 to 69 atoms): 38 to 94 s each on 16 vCPUs (Intel Xeon).", "RPBE single point on a slab, with a search for lower electronic states, 2 runs (60 to 69 atoms): 20 to 33 s each on 16 vCPUs (AMD EPYC, Intel Xeon).", "rev-vdW-DF2 force constants of an adsorbate by finite differences in the DFT code, 2 runs (69 atoms): 470 to 613 s each on 16 vCPUs (AMD EPYC, Intel Xeon)."]}